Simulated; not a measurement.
{"formula": "Ag2PuI6", "space_group": "R3", "property": "relaxed structure and formation energy", "method": {"name": "r²SCAN+rVV10", "program": "dft", "known_error": "On compounds of Pa to Cm in our tests, with or without rVV10, it missed over 50 measured formation enthalpies by 0.07 to 0.08 eV per atom and 147 volumes by 2.2% on average."}, "notes": ["A learned potential took the relaxation's first steps, and DFT finished it. No distortion of lower symmetry was looked for, except any that an order of spins or orbitals brings, so the crystal may be unstable against one.", "The values with spin–orbit coupling rest on a further run, with no atom moved and the spins started along c. All the others leave it out. With Pa to Cm we haven't tested the coupling's effect on the formation energy against measurement, and it can differ much between functionals and between programs.", "The hull is built from a list of measured and predicted phases of these elements, in the same method. Most of those were relaxed by a learned potential and then loosely by DFT, which in a few left the potential's cell as it was.", "In our tests the cohesive energies of 22 transition metals missed by 0.4 eV per atom on average, and a compound carries its elements' errors in proportion.", "In our tests the cohesive energies of Th to Cm missed by up to 1 eV per atom.", "The density takes Pu's mass number as 244.", "A label such as Ag1 counts that element's sites, in the structure's order.", "The formation energy is relative to fcc Ag, distorted δ-Pu (not its usual form, antiferromagnetic in r²SCAN+rVV10, unlike the real metal) and solid I₂.", "Our list of phases has no other structure of this formula, so none was compared.", "A partly filled 5f shell has several states in r²SCAN, and a calculation can end in one that is up to 0.1 eV per atom above the lowest, with another gap and another ranking of the magnetic orders.", "The moments on plutonium are the spins alone, without the orbital moment, which opposes the spin and is usually as large or larger. The real moments on plutonium, and their order, may be quite different, or they may vanish. With five 5f electrons plutonium's real moment is about 1 μB at most, and with six it is zero, so a larger spin here doesn't mean a larger real moment.", "Plutonium has no stable isotope, so this crystal is radioactive.", "Its two gaps alone don't show whether spin–orbit coupling has inverted the bands.", "r²SCAN+rVV10 can choose the wrong magnetic order, or give one to a crystal that really has none."], "caution": "Some of these results are doubtful; see the notes after them.", "structure": {"cell": {"a": 7.278, "c": 21.108}, "sites": [["Ag", "3a", 0, 0, 0], ["Ag", "3a", 0, 0, 0.1635], ["Pu", "3a", 0, 0, 0.333], ["I", "9b", -0.006, 0.6541, 0.0843], ["I", "9b", -0.0021, 0.3368, 0.915]], "relaxed_in": "r²SCAN+rVV10", "before_relaxation": {"source": "a calculated one from the Alexandria database", "space_group": "R3", "cell": {"a": 7.741, "c": 22.136}, "sites": [["Ag", "3a", 0, 0, 0], ["Ag", "3a", 0, 0, 0.1379], ["Pu", "3a", 0, 0, 0.4008], ["I", "9b", 0.0108, 0.6486, 0.1492], ["I", "9b", 0.0131, 0.3622, 0.9852]]}}, "values": {"formation_energy_eV_per_atom": -0.728, "energy_above_hull_meV_per_atom": 19, "cohesive_energy_eV_per_atom": 2.81, "band_gap_eV": 0.05, "gap_is_direct": false, "least_direct_gap_eV": 0.14, "density_g_per_cm3": 6.28, "volume_Å3_per_atom": 35.86, "magnetic_order": "ferromagnetic", "kind_of_order_is_decided_in_this_method": false, "net_moment_μB_per_formula_unit": 4.0, "formation_energy_with_spin_orbit_eV_per_atom": -0.729, "band_gap_with_spin_orbit_eV": 0.17, "dimensions_of_bonding": 3, "is_polar": true, "nearest_neighbours_Å": {"Ag–I": 3.0, "Pu–I": 3.01}, "neighbours": {"Ag1": "6 I (3 at 3.04 and 3 at 3.07 Å) and 1 Ag at 3.45 Å [AgI₆ octahedron]", "Ag2": "6 I (3 at 3.00 and 3 at 3.01 Å) and 1 Ag at 3.45 Å [AgI₆ octahedron]", "Pu": "6 I at 3.01 Å [PuI₆ octahedron]", "I1": "2 Ag at 3.00 and 3.07 Å and 1 Pu at 3.01 Å", "I2": "1 Pu at 3.01 Å and 2 Ag at 3.01 and 3.04 Å"}, "shortest_distances_of_other_pairs_Å": {"Ag–Pu": 3.58}, "lowest_mixture_of_other_formulas": [{"formula": "AgI", "space_group": "P6_3mc", "share_of_atoms": 0.444, "formation_energy_eV_per_atom": -0.269, "structure_is_from": "the Materials Project"}, {"formula": "PuI3", "space_group": "Cmcm", "share_of_atoms": 0.444, "formation_energy_eV_per_atom": -1.414, "structure_is_from": "the Materials Project"}, {"formula": "I2", "share_of_atoms": 0.111}], "energy_above_that_mixture_meV_per_atom": 19}, "notes_on_the_results": {"notes": ["The crystal's relaxation moved far from the starting structure.", "Through its 6 I, Ag1 shares a face with 1 Ag, edges with 3 Pu, and corners with 3 Ag (Ag–I–Ag 132°). Through its 6 I, Ag2 shares faces with 1 Ag and 1 Pu, and corners with 3 Ag (Ag–I–Ag 132°) and 3 Pu. Through its 6 I, Pu shares a face with 1 Ag, edges with 3 Ag, and corners with 3 Ag.", "The crystal's strongest bonds, judged by their lengths, formed layers before its relaxation, and now form a three-dimensional network. A bond that joins them, Ag–I, has shortened from 4.67 to 3.01 Å.", "The magnetic order is undecided, since the lowest states are too close to rank with confidence.", "The band gap is indirect, from a point near k = (0, 0, 0.35) to the zone-boundary point k = (0, 0, 1.5). Both edges of the gap belong to the majority spin. The least direct gap within one spin lies at a point near k = (0, 0, 0.64). r²SCAN puts the filled 5f levels of plutonium too high and the empty ones too low, so the real gap may be much wider than r²SCAN's, as it was by 1.5 to 2 eV in our tests of three dioxides. Here k is in the reciprocal axes of the conventional cell."]}, "run_times": {"relaxation_and_ground_state": ["The learned potential PET-OMat, first guess at the structure, which DFT may not use (9 atoms): 6 s on 4 vCPUs (AMD EPYC).", "r²SCAN+rVV10 single point, 6 runs (9 atoms, spin-polarised): from 84 s (50 k-points, light settings) to 3.2 min (25 k-points) on 4 vCPUs (Intel Xeon), summing to 11 min.", "r²SCAN+rVV10 single point, 10 runs (spin-polarised, light settings): from 26 s to 89 s (both of those: 18 atoms, 32 k-points) on 16 vCPUs, summing to 8.1 min.", "r²SCAN+rVV10 relaxation, 5 runs (spin-polarised): from 2.9 min (9 atoms, 5×5×5 k-mesh, 2 steps) to 24 min (18 atoms, 200 k-points, 2 steps) on 16 vCPUs (Intel Xeon), summing to 54 min.", "r²SCAN+rVV10 single point with band energies, 3 runs (9 atoms, spin-polarised): from 1.7 min (98 k-points, bands at 16 k-points) to 5.7 min (400 k-points, bands at 147 k-points) on 16 vCPUs (Intel Xeon), summing to 11 min.", "r²SCAN+rVV10+SOC single point with band energies, 2 runs (9 atoms, 98 k-points): 6.5 min (bands at 16 k-points) and 19 min (with a search for the band edges over many further k-points) on 16 vCPUs (Intel Xeon).", "Together these used 27 vCPU-hours."]}}